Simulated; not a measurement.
{"formula": "CsRbBi", "space_group": "R3m", "property": "spin–orbit splittings at the band edges", "method": {"name": "r²SCAN with spin–orbit coupling", "program": "dft", "known_error": "In our tests on 11 semiconductors with no atom heavier than tellurium, r²SCAN's split-off energies were typically 5% under the measured ones (in Carrier and Wei, arXiv:cond-mat/0403409), while its gaps are usually too narrow, and its spin splittings have had only one test against measurement (Sakano et al., arXiv:1205.3005)."}, "notes": ["The bands, and so the gap, were made self-consistent with spin–orbit coupling, with no atom moved.", "The remaining notes are on the crystal's structure and ground state.", "Without spin–orbit coupling, the gap in r²SCAN+rVV10 of a compound of Pb, Bi or Po can be far wider than the real one, as it is in PbTe and Bi₂Te₃.", "With spin–orbit coupling a gap in r²SCAN+rVV10 is usually too narrow, so it needn't be nearer the real one than the gap without."], "structure": {"cell": {"a": 6.359, "c": 25.525}, "sites": [["Cs", "3a", 0, 0, 0], ["Cs", "3a", 0, 0, 0.1492], ["Rb", "3a", 0, 0, 0.4381], ["Rb", "3a", 0, 0, 0.5905], ["Bi", "3a", 0, 0, 0.7354], ["Bi", "3a", 0, 0, 0.8572]], "relaxed_in": "r²SCAN+rVV10", "starting_structure": "a calculated one from the Alexandria database"}, "values": {"r²SCAN_gap_without_the_coupling_eV": 0.24, "r²SCAN_gap_with_the_coupling_eV": 0.0}, "ground_state": {"method": "r²SCAN+rVV10", "program": "dft", "energy_above_hull_meV_per_atom": 23, "magnetic_order": "none"}, "notes_on_the_results": {"notes": ["With the coupling any gap is under 0.05 eV in this functional, so there are no band edges to tell of.", "The remaining notes are on the crystal's structure and ground state.", "Spin–orbit coupling takes the ground state's density of states at the Fermi level from 0.00 to 0.20 per eV per atom."]}, "run_times": {"this_property": ["r²SCAN single point, 2 runs (6 atoms): 9 s (36 k-points) and 19 s (196 k-points) on 4 vCPUs (Intel Xeon).", "r²SCAN single point with band energies, 2 runs (6 atoms, 108 k-points): 27 s (bands at 42 k-points) and 33 s (bands at 68 k-points) on 4 vCPUs (Intel Xeon).", "r²SCAN+SOC single point with band energies (6 atoms, 108 k-points, with a search for the band edges over many further k-points): 29 s on 16 vCPUs (Intel Xeon).", "Together these used 14 vCPU-minutes."]}}